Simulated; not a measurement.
{"formula": "LiMg2Tl", "space_group": "Fm-3m", "property": "pair of antisites", "of": {"defect": "Li and Mg on each other's sites", "charge": 0}, "method": {"name": "r²SCAN supercell, relaxed in a fixed cell", "program": "dft", "known_error": "It wasn't checked against measurement; in our tests larger cells changed it by up to 0.52 eV, and may change it by more where the two atoms aren't neighbours or leave their sites."}, "notes": ["Two nearby atoms of unlike elements, from among Li, Mg and Tl, were exchanged in a supercell of 48 atoms that repeats every 9.8 Å, and all atoms were relaxed in the fixed cell.", "The values leave out spin–orbit coupling.", "The remaining notes are on the crystal's structure and ground state.", "A real form can lie above another if it is made at high pressure or temperature. DFT can also misrank two forms, as r²SCAN puts rutile above anatase, and hcp Co above bcc."], "values": {"energy_to_exchange_two_nearby_atoms_eV": 0.09}, "structure": {"cell": {"a": 6.909}, "sites": [["Li", "4a", 0, 0, 0], ["Mg", "8c", 0.25, 0.25, 0.25], ["Tl", "4b", 0.5, 0.5, 0.5]], "relaxed_in": "r²SCAN", "starting_structure": "a measured one from the Crystallography Open Database"}, "ground_state": {"method": "r²SCAN", "program": "dft", "energy_above_hull_meV_per_atom": 13, "magnetic_order": "none"}, "notes_on_the_results": {"notes": ["The cheapest pair is Li–Mg (2.99 Å), whose exchange takes 0.09 eV.", "The mean distance to the atoms that were nearest to each site goes from 2.99 to 3.02 Å with Mg on Li's site (7 Mg and 1 Li, which end at 2.87 to 3.12 Å) and from 2.99 to 2.89 Å with Li on Mg's site (1 Mg, 3 Li and 4 Tl).", "The final run's finer k-points raised the swap's energy by 0.18 eV, which is included. One Tl lies 5.7 Å away, about as far as the supercell reaches, yet its bond to one Li, which is 4.9 Å from the defect, goes from 3.46 to 3.57 Å. So the distortion may be that of the defect and its copies together, and a lone one's may differ. A learned potential (PET-OMat) gave DFT its first guesses. It finds the crystal itself ready to distort, which may be its own error, so it didn't look for other minima, and one may be lower. Also relaxed: Li–Tl (3.45 Å), 0.58 eV higher; Mg–Tl (2.99 Å), 0.75 eV higher. That comparison is only on the relaxation's coarser k-points.", "The remaining notes are on the crystal's structure and ground state.", "Another structure of this formula, one from Alexandria in space group Cmcm, lies 7 meV per atom below the crystal."]}, "run_times": {"this_property": ["The learned potential PET-OMat, relaxations of a supercell with an antisite pair (48 atoms, 3 defect positions): 26 s on 16 vCPUs (AMD EPYC).", "r²SCAN relaxation in a fixed cell, 4 runs (48 atoms, 18 k-points): from 28 s (4 steps) to 45 s (6 steps) on 16 vCPUs (AMD EPYC), summing to 2.3 min.", "r²SCAN single point, 2 runs (4 atoms): 4 s (6×6×6 k-mesh) and 6 s (12×12×12 k-mesh) on 4 vCPUs (AMD EPYC).", "r²SCAN single point, 2 runs (48 atoms, 144 k-points): 1.9 to 2.0 min each on 16 vCPUs (AMD EPYC).", "Together these used 1.8 vCPU-hours.", "Its runs, timed or not, include those on the perfect crystal."]}}